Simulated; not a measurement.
{"formula": "NbO2F", "space_group": "Ima2", "property": "infrared spectrum", "method": {"name": "r²SCAN, from the harmonic vibrations at Γ and the Born charges", "program": "dft", "known_error": "In our tests of r²SCAN on 200 measured infrared and Raman lines of 41 crystals, half of the frequencies were within 1.6% and nine in ten within 7%, soft ones worst, but no intensity was compared with a measurement."}, "notes": ["By symmetry, the optical modes are 4A2, seen in Raman spectra alone; and 5A1 + 5B1 + 7B2, seen in both Raman and infrared spectra.", "Only a few kinds of bond are examined in naming a mode's motion, so it may also stretch others.", "The lines are at their harmonic, transverse frequencies. Stability away from Γ wasn't calculated. Intensities are areas, averaged over directions and for a mole of the formula as it's written. A relative one has the largest as 100, and is null where symmetry forbids the line. Brackets give the direction of the field that is absorbed. Only the main shares of the kinetic energy are given.", "The remaining notes are on the crystal's structure and ground state.", "The gap in r²SCAN is typically 20 to 30% too narrow, by our tests."], "caution": "Some of these results are doubtful; see the notes after them.", "structure": {"cell": {"a": 5.625, "b": 5.569, "c": 7.643}, "sites": [["Nb", "4b", 0.25, 0.218, 0], ["O", "4a", 0, 0, 0.0402], ["O", "4b", 0.25, 0.1971, 0.7618], ["F", "4a", 0, 0, 0.4856]], "relaxed_in": "r²SCAN", "starting_structure": "a calculated one from the Alexandria database"}, "values": {"infrared_active_lines": 17, "strongest_line_cm-1": 575, "its_intensity_km_per_mol": 2447, "total_intensity_km_per_mol": 8816, "highest_polar_longitudinal_frequency_cm-1": 1035, "lines": [{"frequency_cm-1": 21, "symmetry": "B1 (∥ a)", "relative_intensity": 0, "raman_active": true, "kinetic_energy": "F 54%, O 45%"}, {"frequency_cm-1": 68, "symmetry": "A2", "relative_intensity": null, "raman_active": true, "kinetic_energy": "O 66%, F 31%"}, {"frequency_cm-1": 114, "symmetry": "A1 (∥ c)", "relative_intensity": 4, "raman_active": true, "kinetic_energy": "O 70%, F 27%"}, {"frequency_cm-1": 117, "symmetry": "B1 (∥ a)", "relative_intensity": 46, "raman_active": true, "kinetic_energy": "O 43%, Nb 31%, F 25%"}, {"frequency_cm-1": 154, "symmetry": "B2 (∥ b)", "relative_intensity": 4, "raman_active": true, "kinetic_energy": "O 59%, F 25%, Nb 16%"}, {"frequency_cm-1": 173, "symmetry": "B1 (∥ a)", "relative_intensity": 5, "raman_active": true, "kinetic_energy": "O 76%, F 22%"}, {"frequency_cm-1": 202, "symmetry": "A1 (∥ c)", "relative_intensity": 36, "raman_active": true, "kinetic_energy": "F 47%, Nb 36%, O 17%"}, {"frequency_cm-1": 203, "symmetry": "B2 (∥ b)", "relative_intensity": 16, "raman_active": true, "kinetic_energy": "F 57%, Nb 28%"}, {"frequency_cm-1": 213, "symmetry": "A2", "relative_intensity": null, "raman_active": true, "kinetic_energy": "F 59%, O 35%"}, {"frequency_cm-1": 326, "symmetry": "B2 (∥ b)", "relative_intensity": 4, "raman_active": true, "kinetic_energy": "O 74%, F 23%"}, {"frequency_cm-1": 349, "symmetry": "A1 (∥ c)", "relative_intensity": 1, "raman_active": true, "kinetic_energy": "Nb 65%, O 28%"}, {"frequency_cm-1": 359, "symmetry": "A2", "relative_intensity": null, "raman_active": true, "kinetic_energy": "Nb 48%, O 44%"}, {"frequency_cm-1": 366, "symmetry": "B2 (∥ b)", "relative_intensity": 10, "raman_active": true, "kinetic_energy": "Nb 73%, O 26%", "motion": "stretches Nb–O"}, {"frequency_cm-1": 405, "symmetry": "A2", "relative_intensity": null, "raman_active": true, "kinetic_energy": "O 55%, Nb 43%"}, {"frequency_cm-1": 409, "symmetry": "A1 (∥ c)", "relative_intensity": 9, "raman_active": true, "kinetic_energy": "O 69%, Nb 27%"}, {"frequency_cm-1": 415, "symmetry": "B1 (∥ a)", "relative_intensity": 6, "raman_active": true, "kinetic_energy": "F 82%, O 18%"}, {"frequency_cm-1": 426, "symmetry": "B2 (∥ b)", "relative_intensity": 13, "raman_active": true, "kinetic_energy": "F 75%, O 25%"}, {"frequency_cm-1": 559, "symmetry": "B1 (∥ a)", "relative_intensity": 78, "raman_active": true, "kinetic_energy": "O 95%", "motion": "stretches Nb–O"}, {"frequency_cm-1": 575, "symmetry": "A1 (∥ c)", "relative_intensity": 100, "raman_active": true, "kinetic_energy": "O 94%", "motion": "stretches Nb–O"}, {"frequency_cm-1": 687, "symmetry": "B2 (∥ b)", "relative_intensity": 23, "raman_active": true, "kinetic_energy": "O 85%", "motion": "stretches Nb–O"}, {"frequency_cm-1": 1003, "symmetry": "B2 (∥ b)", "relative_intensity": 5, "raman_active": true, "kinetic_energy": "O 95%", "motion": "stretches Nb–O"}]}, "ground_state": {"method": "r²SCAN", "program": "dft", "energy_above_hull_meV_per_atom": 37, "magnetic_order": "none"}, "notes_on_the_results": {"notes": ["The Born charges, as means over directions and each element's atoms, are 7.66 for Nb, −3.00 for O and −1.67 for F. A line's dipole needn't follow from the mean Born charges, since their principal values run from −7.15 to −0.85 for O and from −3.44 to −0.72 for F.", "The lowest vibration at Γ, at 21 cm⁻¹, is too near zero to tell whether the crystal would distort.", "The stiffness against its softest strain is too small, or too uncertain, to tell whether the structure is mechanically stable.", "The remaining notes are on the crystal's structure and ground state.", "The crystal lies 37 meV per atom above another structure of this formula, one from our own calculations in space group P3_121."]}, "run_times": {"this_property": ["r²SCAN DFPT Γ-point phonons, permittivity and Born charges with their ground state (8 atoms, 5×5×5 k-mesh, further k-points of its own for the field's response): 18 s on 16 vCPUs (AMD EPYC)."]}}